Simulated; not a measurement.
{"formula": "Sr3BiRhO6", "space_group": "R-3c", "property": "band gap", "method": {"name": "HSE06, without phonons or spin–orbit coupling, but for the values that name the coupling", "program": "dft"}, "notes": ["If this gap lies between the filled and the empty d levels of Rh, excitations within that shell can absorb light far below it.", "HSE06's band edges were sought on its k-mesh, at points where the ground state's bands lie at or near their edges, and where its own levels pointed to a narrower gap. So a place that symmetry doesn't fix is usually taken from those bands, and is only rough.", "The change that spin–orbit coupling makes to the gap is from HSE06 made self-consistent with it.", "Coordinates of k are in the reciprocal axes of the conventional cell."], "values": {"band_gap_eV": 3.04, "gap_type": "indirect", "valence_top_at": "near k = (0.03, 0, 0.96)", "conduction_bottom_at": "near k = (0, 0.25, 0.5)", "least_direct_gap_eV": 3.12, "least_direct_gap_at": "near k = (0, 0.18, 0.94)", "band_gap_with_spin_orbit_eV": 2.63, "gap_type_with_spin_orbit": "direct, or nearly so", "least_direct_gap_with_spin_orbit_eV": 2.63}, "structure": {"cell": {"a": 9.733, "c": 11.765}, "sites": [["Sr", "18e", 0.3684, 0, 0.25], ["Bi", "6a", 0, 0, 0.25], ["Rh", "6b", 0, 0, 0], ["O", "36f", 0.0241, 0.1824, 0.3946]], "relaxed_in": "r²SCAN", "starting_structure": "a guess, made by putting other elements into another crystal's structure, and relaxing or resizing it with learned potentials"}, "ground_state": {"method": "r²SCAN", "program": "dft", "energy_above_hull_meV_per_atom": 0, "band_gap_eV": 2.06, "band_gap_with_spin_orbit_eV": 1.73, "magnetic_order": "none"}, "notes_on_the_results": {"on_the_method": {"known_error": "In our tests on 13 compounds of Ru, Rh or Os without moments, to which it gave under 2.3 eV, HSE06's gap was always wider than the measured one, by 0.35 eV on average."}}, "run_times": {"this_property": ["HSE06 single point with band energies, 2 runs (22 atoms, bands at 4 k-points): 33 s (3×3×3 k-mesh) and 47 s (32 k-points) on 16 vCPUs (AMD EPYC).", "HSE06+SOC single point with band energies (22 atoms, 3×3×3 k-mesh, bands at 4 k-points): 5.4 min on 16 vCPUs (AMD EPYC).", "Together these used 1.8 vCPU-hours."]}}